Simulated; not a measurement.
{"formula": "Y8IrAg2", "space_group": "C2/m", "property": "relaxed structure and formation energy", "method": {"name": "r²SCAN", "program": "dft", "known_error": "On alloys and other crystals with few anions or none in our tests, it missed measured formation enthalpies by 0.05 eV per atom and volumes by 1.5% on average. Its competing phases and elements may have used any of our builds. Put on one zero, their energies agreed within 0.13 meV per atom in nine of ten, but about one magnetic run in fifty ended in another state."}, "notes": ["A learned potential took the relaxation's first steps, and DFT finished it. No distortion of lower symmetry was looked for, except any that an order of spins or orbitals brings, so the crystal may be unstable against one.", "The values with spin–orbit coupling rest on a further run, with no atom moved and the spins started along c. All the others leave it out.", "The hull is built from a list of measured and predicted phases of these elements, in the same method. Most of those were relaxed by a learned potential and then loosely by DFT, which in a few left the potential's cell as it was.", "In our tests the cohesive energies of 22 transition metals missed by 0.4 eV per atom on average, and a compound carries its elements' errors in proportion.", "The states at the Fermi level are averaged over about 0.1 eV.", "A label such as Y1 counts that element's sites, in the structure's order.", "The formation energy is relative to hcp Y (ferromagnetic in r²SCAN, unlike the real metal; the moments lower that metal by about 40 meV per Y atom), fcc Ir and fcc Ag.", "Our list of phases has no other structure of this formula, so none was compared."], "caution": "Some of these results are doubtful; see the notes after them.", "values": {"formation_energy_eV_per_atom": -0.304, "energy_above_hull_meV_per_atom": 35, "cohesive_energy_eV_per_atom": 4.47, "band_gap_eV": 0.0, "states_at_fermi_level_per_eV_per_atom": 0.65, "unenhanced_sommerfeld_coefficient_mJ_per_K2_per_mol_of_atoms": 1.52, "density_g_per_cm3": 6.22, "volume_Å3_per_atom": 27.17, "magnetic_order": "ferromagnetic", "kind_of_order_is_decided_in_this_method": false, "net_moment_μB_per_formula_unit": 0.92, "formation_energy_with_spin_orbit_eV_per_atom": -0.303, "band_gap_with_spin_orbit_eV": 0.0, "states_at_fermi_level_with_spin_orbit_per_eV_per_atom": 0.64, "dimensions_of_bonding": 3, "is_polar": false, "nearest_neighbours_Å": {"Y–Ag": 2.87, "Y–Ir": 2.89}, "neighbours": {"Y1": "1 Ir at 2.89 Å, 2 Ag at 3.39 Å and 8 Y at 3.40 to 3.72 Å", "Y2": "1 Ir at 2.89 Å, 3 Ag (1 at 2.91 and 2 at 3.21 Å) and 7 Y at 3.44 to 3.72 Å", "Y3": "3 Ag (1 at 2.87 and 2 at 3.36 Å) and 8 Y at 3.44 to 3.69 Å", "Y4": "1 Ag at 2.91 Å, 2 Ir at 3.08 Å and 5 Y (1 at 3.27, 2 at 3.40 and 2 at 3.46 Å)", "Ir": "8 Y (4 at 2.89 and 4 at 3.08 Å) [cube]", "Ag": "9 Y at 2.87 to 3.39 Å"}, "lowest_mixture_of_other_formulas": [{"formula": "Y2Ag", "space_group": "Pnma", "share_of_atoms": 0.545, "formation_energy_eV_per_atom": -0.221, "structure_is_by_analogy": true}, {"formula": "Y5Ir2", "space_group": "C2/c", "share_of_atoms": 0.318, "formation_energy_eV_per_atom": -0.685, "structure_is_from": "the Materials Project"}, {"formula": "Y", "share_of_atoms": 0.136}], "energy_above_that_mixture_meV_per_atom": 35}, "structure": {"cell": {"a": 17.582, "b": 5.224, "c": 6.825, "beta": 107.49}, "sites": [["Y", "4i", 0.0889, 0, 0.4308], ["Y", "4i", 0.1608, 0, 0.9712], ["Y", "4i", 0.2995, 0, 0.6849], ["Y", "4i", 0.471, 0, 0.2061], ["Ir", "2a", 0, 0, 0], ["Ag", "4i", 0.3163, 0, 0.2799]], "relaxed_in": "r²SCAN", "before_relaxation": {"source": "a calculated one from the Alexandria database", "space_group": "C2/m", "cell": {"a": 17.61, "b": 5.218, "c": 6.848, "beta": 107.44}, "sites": [["Y", "4i", 0.0896, 0, 0.4327], ["Y", "4i", 0.1601, 0, 0.9719], ["Y", "4i", 0.2991, 0, 0.6868], ["Y", "4i", 0.472, 0, 0.2074], ["Ir", "2a", 0, 0, 0], ["Ag", "4i", 0.3167, 0, 0.2806]]}}, "notes_on_the_results": {"notes": ["The magnetic order is undecided, since a rougher run with opposed spins, which are slight within the atomic spheres, ended near or below parallel spins and wasn't followed up. DFT often gives a metal weak moments that the real one lacks, so this one's may not be real."]}, "run_times": {"relaxation_and_ground_state": ["The learned potential PET-MAD, first guess at the structure, which DFT may not use (11 atoms): 12 s on 4 vCPUs (AMD EPYC).", "r²SCAN single point, 2 runs (11 atoms): 15 s (135 k-points, light settings) and 22 s (36 k-points, spin-polarised) on 4 vCPUs (AMD EPYC).", "r²SCAN single point, 11 runs: from 12 s (11 atoms, 135 k-points, spin-polarised, light settings) to 77 s (22 atoms, 64 k-points, spin-polarised, light settings) on 16 vCPUs (AMD EPYC), summing to 6.0 min.", "r²SCAN relaxation, 2 runs (11 atoms, 144 k-points): 14 s (4 steps) and 33 s (spin-polarised, 6 steps) on 16 vCPUs (AMD EPYC).", "r²SCAN single point with band energies (11 atoms, 320 k-points, bands at 233 k-points, spin-polarised): 67 s on 16 vCPUs (AMD EPYC).", "r²SCAN single point with density of states (11 atoms, 72 k-points, 576-point k-mesh for the density of states, spin-polarised): 23 s on 16 vCPUs (AMD EPYC).", "r²SCAN+SOC single point with density of states (11 atoms, 72 k-points, 576-point k-mesh for the density of states): 83 s on 16 vCPUs (AMD EPYC).", "Together these used 2.6 vCPU-hours."]}}